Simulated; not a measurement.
{"formula": "Li2ZrF6", "space_group": "C2/c", "property": "infrared spectrum", "method": {"name": "r²SCAN, from the harmonic vibrations at Γ and the Born charges", "program": "dft", "known_error": "In our tests of r²SCAN on 200 measured infrared and Raman lines of 41 crystals, half of the frequencies were within 1.6% and nine in ten within 7%, soft ones worst, but no intensity was compared with a measurement."}, "notes": ["By symmetry, the optical modes are 13Ag + 14Bg, seen in Raman spectra alone; and 12Au + 12Bu, seen in infrared spectra alone.", "Only a few kinds of bond are examined in naming a mode's motion, so it may also stretch others.", "The lines are at their harmonic, transverse frequencies. Stability away from Γ wasn't calculated. Intensities are areas, averaged over directions and for a mole of the formula as it's written. A relative one has the largest as 100, and is null where symmetry forbids the line. Brackets give the direction of the field that is absorbed. Only the main shares of the kinetic energy are given.", "The remaining notes are on the crystal's structure and ground state.", "The gap of a halide in r²SCAN is typically 25 to 35% too narrow, by our tests."], "caution": "Some of these results are doubtful; see the notes after them.", "values": {"infrared_active_lines": 24, "strongest_line_cm-1": 237, "its_intensity_km_per_mol": 536, "total_intensity_km_per_mol": 3361, "highest_polar_longitudinal_frequency_cm-1": 684, "lines": [{"frequency_cm-1": 102, "symmetry": "Ag", "relative_intensity": null, "raman_active": true, "kinetic_energy": "F 95%"}, {"frequency_cm-1": 107, "symmetry": "Bg", "relative_intensity": null, "raman_active": true, "kinetic_energy": "Zr 58%, F 38%"}, {"frequency_cm-1": 130, "symmetry": "Ag", "relative_intensity": null, "raman_active": true, "kinetic_energy": "F 83%, Zr 16%"}, {"frequency_cm-1": 138, "symmetry": "Bu (⊥ b)", "relative_intensity": 20, "raman_active": false, "kinetic_energy": "F 88%"}, {"frequency_cm-1": 140, "symmetry": "Au (∥ b)", "relative_intensity": 1, "raman_active": false, "kinetic_energy": "F 93%"}, {"frequency_cm-1": 148, "symmetry": "Bg", "relative_intensity": null, "raman_active": true, "kinetic_energy": "F 69%, Zr 28%"}, {"frequency_cm-1": 161, "symmetry": "Ag", "relative_intensity": null, "raman_active": true, "kinetic_energy": "Zr 42%, F 36%, Li 22%"}, {"frequency_cm-1": 162, "symmetry": "Bg", "relative_intensity": null, "raman_active": true, "kinetic_energy": "F 72%, Zr 20%"}, {"frequency_cm-1": 169, "symmetry": "Bu (⊥ b)", "relative_intensity": 21, "raman_active": false, "kinetic_energy": "F 84%"}, {"frequency_cm-1": 186, "symmetry": "Bg", "relative_intensity": null, "raman_active": true, "kinetic_energy": "F 87%"}, {"frequency_cm-1": 189, "symmetry": "Au (∥ b)", "relative_intensity": 12, "raman_active": false, "kinetic_energy": "F 77%"}, {"frequency_cm-1": 199, "symmetry": "Bu (⊥ b)", "relative_intensity": 8, "raman_active": false, "kinetic_energy": "F 86%"}, {"frequency_cm-1": 208, "symmetry": "Bu (⊥ b)", "relative_intensity": 31, "raman_active": false, "kinetic_energy": "F 85%"}, {"frequency_cm-1": 217, "symmetry": "Ag", "relative_intensity": null, "raman_active": true, "kinetic_energy": "F 82%"}, {"frequency_cm-1": 227, "symmetry": "Au (∥ b)", "relative_intensity": 1, "raman_active": false, "kinetic_energy": "F 99%"}, {"frequency_cm-1": 237, "symmetry": "Bu (⊥ b)", "relative_intensity": 100, "raman_active": false, "kinetic_energy": "F 48%, Li 46%", "motion": "stretches Li–F"}, {"frequency_cm-1": 251, "symmetry": "Au (∥ b)", "relative_intensity": 19, "raman_active": false, "kinetic_energy": "F 67%, Zr 21%"}, {"frequency_cm-1": 256, "symmetry": "Bg", "relative_intensity": null, "raman_active": true, "kinetic_energy": "F 51%, Zr 34%, Li 15%"}, {"frequency_cm-1": 267, "symmetry": "Au (∥ b)", "relative_intensity": 62, "raman_active": false, "kinetic_energy": "Li 69%, F 29%", "motion": "stretches Li–F"}, {"frequency_cm-1": 269, "symmetry": "Bg", "relative_intensity": null, "raman_active": true, "kinetic_energy": "F 57%, Li 42%"}, {"frequency_cm-1": 270, "symmetry": "Ag", "relative_intensity": null, "raman_active": true, "kinetic_energy": "F 67%, Li 32%"}, {"frequency_cm-1": 290, "symmetry": "Bg", "relative_intensity": null, "raman_active": true, "kinetic_energy": "F 73%, Li 23%", "motion": "stretches Li–F"}, {"frequency_cm-1": 290, "symmetry": "Ag", "relative_intensity": null, "raman_active": true, "kinetic_energy": "F 92%"}, {"frequency_cm-1": 309, "symmetry": "Au (∥ b)", "relative_intensity": 41, "raman_active": false, "kinetic_energy": "F 90%"}, {"frequency_cm-1": 310, "symmetry": "Ag", "relative_intensity": null, "raman_active": true, "kinetic_energy": "F 67%, Li 33%", "motion": "stretches Li–F"}, {"frequency_cm-1": 313, "symmetry": "Bu (⊥ b)", "relative_intensity": 46, "raman_active": false, "kinetic_energy": "Li 55%, F 32%", "motion": "stretches Li–F"}, {"frequency_cm-1": 315, "symmetry": "Bg", "relative_intensity": null, "raman_active": true, "kinetic_energy": "F 76%"}, {"frequency_cm-1": 336, "symmetry": "Bu (⊥ b)", "relative_intensity": 2, "raman_active": false, "kinetic_energy": "F 80%"}, {"frequency_cm-1": 362, "symmetry": "Bu (⊥ b)", "relative_intensity": 30, "raman_active": false, "kinetic_energy": "F 76%, Li 19%"}, {"frequency_cm-1": 362, "symmetry": "Bg", "relative_intensity": null, "raman_active": true, "kinetic_energy": "F 88%"}, {"frequency_cm-1": 363, "symmetry": "Au (∥ b)", "relative_intensity": 9, "raman_active": false, "kinetic_energy": "F 87%"}, {"frequency_cm-1": 370, "symmetry": "Ag", "relative_intensity": null, "raman_active": true, "kinetic_energy": "F 56%, Li 44%", "motion": "stretches Li–F"}, {"frequency_cm-1": 375, "symmetry": "Bu (⊥ b)", "relative_intensity": 11, "raman_active": false, "kinetic_energy": "Li 57%, F 33%", "motion": "stretches Li–F"}, {"frequency_cm-1": 387, "symmetry": "Au (∥ b)", "relative_intensity": 30, "raman_active": false, "kinetic_energy": "Li 52%, F 45%", "motion": "stretches Li–F"}, {"frequency_cm-1": 398, "symmetry": "Ag", "relative_intensity": null, "raman_active": true, "kinetic_energy": "F 90%", "motion": "stretches Li–F"}, {"frequency_cm-1": 398, "symmetry": "Au (∥ b)", "relative_intensity": 0, "raman_active": false, "kinetic_energy": "F 76%, Li 20%"}, {"frequency_cm-1": 413, "symmetry": "Bg", "relative_intensity": null, "raman_active": true, "kinetic_energy": "F 82%"}, {"frequency_cm-1": 416, "symmetry": "Ag", "relative_intensity": null, "raman_active": true, "kinetic_energy": "F 42%, Li 40%, Zr 18%"}, {"frequency_cm-1": 419, "symmetry": "Bg", "relative_intensity": null, "raman_active": true, "kinetic_energy": "F 54%, Li 44%", "motion": "stretches Li–F"}, {"frequency_cm-1": 436, "symmetry": "Bu (⊥ b)", "relative_intensity": 66, "raman_active": false, "kinetic_energy": "F 87%"}, {"frequency_cm-1": 438, "symmetry": "Ag", "relative_intensity": null, "raman_active": true, "kinetic_energy": "F 63%, Li 36%"}, {"frequency_cm-1": 451, "symmetry": "Au (∥ b)", "relative_intensity": 2, "raman_active": false, "kinetic_energy": "F 79%, Li 20%"}, {"frequency_cm-1": 452, "symmetry": "Bg", "relative_intensity": null, "raman_active": true, "kinetic_energy": "F 64%, Li 29%"}, {"frequency_cm-1": 465, "symmetry": "Bu (⊥ b)", "relative_intensity": 0, "raman_active": false, "kinetic_energy": "Li 51%, F 27%, Zr 22%"}, {"frequency_cm-1": 474, "symmetry": "Ag", "relative_intensity": null, "raman_active": true, "kinetic_energy": "Li 61%, F 34%", "motion": "stretches Li–F"}, {"frequency_cm-1": 484, "symmetry": "Au (∥ b)", "relative_intensity": 0, "raman_active": false, "kinetic_energy": "Li 77%, F 23%", "motion": "stretches Li–F"}, {"frequency_cm-1": 506, "symmetry": "Bg", "relative_intensity": null, "raman_active": true, "kinetic_energy": "Li 86%", "motion": "stretches Li–F"}, {"frequency_cm-1": 524, "symmetry": "Bu (⊥ b)", "relative_intensity": 87, "raman_active": false, "kinetic_energy": "F 70%, Li 25%", "motion": "stretches Li–F"}, {"frequency_cm-1": 550, "symmetry": "Bg", "relative_intensity": null, "raman_active": true, "kinetic_energy": "F 73%, Zr 18%"}, {"frequency_cm-1": 581, "symmetry": "Au (∥ b)", "relative_intensity": 27, "raman_active": false, "kinetic_energy": "F 84%"}, {"frequency_cm-1": 589, "symmetry": "Ag", "relative_intensity": null, "raman_active": true, "kinetic_energy": "F 92%"}]}, "structure": {"cell": {"a": 10.033, "b": 7.813, "c": 5.101, "beta": 113.93}, "sites": [["Li", "8f", 0.2145, 0.0815, 0.4064], ["Zr", "4e", 0, 0.6823, 0.25], ["F", "8f", 0.1222, 0.4507, 0.1482], ["F", "8f", 0.1276, 0.124, 0.0024], ["F", "8f", 0.1267, 0.2413, 0.5503]], "relaxed_in": "r²SCAN", "starting_structure": "a calculated one from the Materials Project"}, "ground_state": {"method": "r²SCAN", "program": "dft", "energy_above_hull_meV_per_atom": 37, "magnetic_order": "none"}, "notes_on_the_results": {"notes": ["The second strongest line, at 524 cm⁻¹, is 87% as strong as the strongest, so a small error could make them change places.", "The Born charges, as means over directions and each element's atoms, are 1.17 for Li, 4.66 for Zr and −1.17 for F. A line's dipole needn't follow from the mean Born charges, since their principal values run from −1.92 to −0.72 for F.", "The remaining notes are on the crystal's structure and ground state.", "The crystal lies 37 meV per atom above another structure of this formula, a measured one (COD 8100295) in space group P2_1/c."]}, "run_times": {"this_property": ["r²SCAN DFPT Γ-point phonons, permittivity and Born charges with their ground state (18 atoms, 60 k-points, further k-points of its own for the field's response): 18 s on 16 vCPUs (AMD EPYC)."]}}